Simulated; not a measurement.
{"material": "amorphous Sb₂₈Ge₁₀Se₅₂S₁₀", "nominal_atomic_percent": {"Ge": 10.0, "S": 10.0, "Sb": 28.0, "Se": 52.0}, "how_its_cells_were_made": "A learned potential (a NEP) cooled 6 melts of about 100 atoms (starting temperature 1200 K) at 0.7 K/ps, under 0.3 GPa, and another, PET-MAD, annealed them. VASP, in r²SCAN+rVV10 without spin, then relaxed each glass's atoms and volume at 0 K. The melts were cooled under a load, which was chosen to bring six trial glasses near their measured densities. So fast a quench leaves more disorder than a real glass has, and the composition may really crystallise or unmix.", "cell": "Number 1 of 6. One cell's values scatter about the glass's.", "atoms_in_the_cell": {"Ge": 10, "S": 10, "Sb": 28, "Se": 52}, "structure": {"method": "A learned potential's quench, last relaxed in r²SCAN+rVV10 by our DFT code.", "cubic_cell_side_angstrom": 14.39, "positions_angstrom": {"Ge": [[11.37, 7.88, 3.07], [13.2, 13.45, 11.96], [3.54, 10.72, 8.95], [3.03, 4.08, 1.36], [0.48, 6.05, 0.33], [8.77, 4.31, 13.51], [11.24, 3.77, 8.22], [13.92, 3.47, 2.35], [9.42, 0.82, 6.42], [8.71, 6.4, 5.0]], "S": [[5.81, 0.69, 9.12], [2.95, 9.95, 6.92], [9.34, 6.85, 7.08], [2.64, 6.2, 8.07], [3.48, 2.9, 6.64], [8.73, 6.43, 12.77], [14.32, 7.97, 13.8], [8.56, 8.85, 9.78], [13.08, 5.34, 1.51], [2.19, 6.13, 1.75]], "Sb": [[7.79, 14.07, 3.34], [2.75, 5.81, 10.59], [5.07, 5.53, 7.79], [5.21, 8.8, 5.42], [10.0, 10.84, 10.18], [1.83, 11.95, 5.98], [11.15, 11.43, 14.25], [1.39, 3.84, 7.75], [6.06, 2.34, 14.36], [14.01, 10.63, 10.22], [5.37, 13.49, 11.07], [12.14, 7.5, 8.46], [8.55, 9.21, 7.37], [1.97, 1.68, 4.81], [13.03, 6.45, 12.22], [10.08, 2.21, 10.97], [12.56, 1.31, 4.81], [4.94, 11.67, 3.74], [14.04, 13.84, 1.31], [5.27, 8.89, 11.51], [5.75, 5.74, 3.17], [7.03, 11.84, 14.31], [8.37, 7.8, 0.39], [13.15, 10.04, 4.96], [2.24, 13.56, 12.68], [3.12, 0.67, 8.22], [3.4, 9.66, 0.37], [6.76, 13.43, 7.44]], "Se": [[7.22, 3.08, 12.14], [10.95, 8.29, 0.75], [10.67, 13.85, 4.89], [4.38, 7.55, 13.61], [13.7, 8.04, 3.41], [12.39, 2.25, 9.59], [12.97, 11.52, 1.74], [4.15, 1.07, 12.39], [5.42, 13.8, 2.23], [12.6, 5.3, 7.06], [0.64, 1.01, 7.03], [4.34, 4.24, 13.82], [4.42, 3.38, 3.12], [2.84, 9.0, 10.44], [7.94, 3.9, 1.27], [0.46, 4.63, 12.85], [5.39, 5.74, 10.43], [13.96, 8.8, 7.16], [10.95, 3.45, 13.12], [3.89, 6.66, 4.85], [10.44, 5.74, 3.54], [10.31, 2.99, 6.12], [7.13, 1.13, 5.71], [11.89, 9.31, 11.18], [0.29, 0.87, 12.16], [14.36, 11.48, 12.71], [11.98, 2.12, 2.4], [5.86, 11.07, 9.14], [10.62, 9.6, 4.51], [9.41, 4.36, 9.57], [5.77, 8.01, 7.83], [14.23, 6.87, 9.99], [2.17, 13.22, 0.89], [12.65, 12.84, 9.72], [7.69, 13.45, 12.25], [2.12, 3.24, 10.14], [9.2, 14.21, 8.51], [2.12, 12.56, 9.36], [0.05, 13.99, 3.91], [1.29, 2.45, 1.09], [2.21, 10.98, 3.65], [7.67, 11.93, 4.71], [8.07, 9.74, 13.05], [9.2, 12.03, 1.49], [7.52, 8.17, 4.0], [10.7, 10.7, 7.71], [3.94, 13.64, 6.08], [4.42, 11.12, 12.84], [0.39, 3.83, 4.53], [11.35, 13.92, 13.33], [7.2, 4.57, 4.97], [5.48, 9.78, 1.94]]}}, "density": {"method": "The volume that VASP's r²SCAN+rVV10 gave after the learned potential's quench.", "known_error": "It was about 4% under the measured density in 32 chalcogenide glasses and films.", "g_per_cm3": 4.77}, "thermal_conductivity": {"method": "Calculated by the harmonic theory of Allen and Feldman, in r²SCAN+rVV10 without spin, by our plane-wave PAW DFT code. That relaxed the cell's atoms again at its volume, to 0.003 eV/Å, and found its force constants by perturbation theory, at 300 eV and Γ. They were interpolated to 4×4×4 wavevectors, with the long-ranged forces of the Born charges. A mode's diffusivity sums its couplings to the others by the heat flux, and we gave that sum's delta function a Gaussian's standard deviation of 0.38 meV, which is four spacings of the lower half of the modes. The modes have Bose–Einstein statistics, and the structure is frozen at every temperature. Anharmonicity, the long free paths of sound waves, any electrons' heat and a film's interfaces are left out.", "known_error": "It usually reads low, and it failed its check on changes. For about 35 chalcogenide glasses and films at room temperature, it gave a median of about 0.75 of the measured value, and 0.6 to 1.15 for eight in ten. Most bulk selenides read about 0.7, as did Ge₂Sb₂Te₅, the best-measured film, while one laboratory's films and two Te-rich glasses mostly read high. It followed the changes among bulk Ge–Ga–Se glasses, but among like tellurides it did worse than assuming none. Other temperatures are unchecked, and many such glasses soften or crystallise below 600 K.", "at_300_k_w_per_m_k": 0.164, "along_x_y_and_z_at_300_k_w_per_m_k": [0.17, 0.138, 0.184], "by_temperature_w_per_m_k": {"100 K": 0.146, "150 K": 0.156, "200 K": 0.161, "250 K": 0.163, "300 K": 0.164, "400 K": 0.165, "500 K": 0.166, "600 K": 0.166}}, "dielectric_response": {"method": "Perturbation theory in r²SCAN+rVV10 by our DFT code, on one shifted k-point, with the ions' part from the harmonic modes at Γ. One soft mode can dominate that part in a cell.", "known_error": "These weren't checked against measurements, and defect levels in a quenched cell's gap can inflate them. In 99 chalcogenide cells the electronic constant was a median 6% above that of a method in VASP, and the static one 9%.", "electronic_dielectric_constant": 8.73, "static_dielectric_constant": 27.6, "mean_born_charges_e": {"Ge": 2.58, "S": -2.04, "Sb": 3.27, "Se": -1.87}}, "run_times": ["r²SCAN+rVV10 relaxation, perturbation theory with a field and Allen–Feldman sums in our DFT code (100 atoms): 904 s on 16 vCPUs (AMD EPYC)."]}